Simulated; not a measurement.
{"formula": "Ti3GeC2", "space_group": "P6_3/mmc", "property": "the optical frequencies, with the atoms that move in each", "method": {"name": "lattice dynamics at Γ, starting from the crystal as relaxed in PBE0", "program": "our DFT code", "run_in": "PBE0", "as_run": ["Our DFT code calculated the vibrations at Γ from displacements in PBE0, for the relaxed crystal. No second code here has checked a metal's vibrations in a hybrid."], "in_general": "The harmonic frequencies at the zone centre of the primitive cell are calculated in the ground state's own method and magnetic order, for a metal or an insulator. They leave out the longitudinal shift, anharmonicity and the rest of the zone, so they can't show that a crystal is stable. Against 15 or more crystals' measurements, r²SCAN's and HSE06's highest frequency was typically 2 or 3% off, more if soft. Our DFT code gives the force constants, or VASP the forces on displaced atoms, from which our own scripts take them. The scripts impose the crystal's symmetry and the acoustic sum rule, and find the modes."}, "structure": {"cell": {"a": 3.068, "c": 17.765}, "sites": [["Ti", "2a", 0, 0, 0], ["Ti", "4f", "1/3", "2/3", 0.1324], ["Ge", "2b", 0, 0, 0.25], ["C", "4f", "1/3", "2/3", 0.5717]], "relaxed_in": "PBE0", "starting_structure": "a calculated one from the Materials Project"}, "values": {"lowest_optical_vibration_at_Γ_in_cm⁻¹": 87, "highest_vibration_at_Γ_without_the_longitudinal_shift_in_cm⁻¹": 706}, "notes_on_the_results": {"notes": ["Our DFT code calculated the vibrations at Γ from displacements in PBE0, for the relaxed crystal. No second code here has checked a metal's vibrations in a hybrid.", "Optical vibrations at Γ in cm⁻¹, each with the element that has the largest share of its kinetic energy: 87 (×2, 86% Ti), 92 (×2, 89% Ge), 126 (×2, 69% Ge), 134 (86% Ti), 160 (76% Ge), 191 (×2, 83% Ti), 196 (×2, 93% Ti), 246 (66% Ge), 277 (75% Ti), 280 (×2, 99% Ti), 284 (×2, 100% Ti), 292 (93% Ti), 406 (95% Ti), 420 (92% Ti), 557 (80% C), 592 (82% C), 639 (×2, 86% C), 641 (×2, 93% C), 642 (×2, 86% C), 643 (×2, 93% C), 681 (96% C), 706 (93% C).", "Each element's frequency in cm⁻¹, if one of its atoms moved in every primitive cell, all in step, with the other atoms held, as a root mean square over sites and directions: Ti 288, Ge 148 and C 607. That leaves out the forces between an atom and its own copies, the nearest 3.1 Å away, so an atom that moved alone could be far faster. The root mean square of all the frequencies at Γ, with the three acoustic ones as zero, is 410 cm⁻¹."]}, "run_times": {"this_calculation": ["Our DFT code, PBE0 finite-difference Γ-point phonons with their ground state (12 atoms, 768 k-points): 57 min on 32 vCPUs (AMD EPYC).", "Our DFT code, r²SCAN single point with band energies (12 atoms, 507 k-points, bands at 153 k-points): 5 s on 16 vCPUs (AMD EPYC).", "Together these used 30 vCPU-hours."]}}